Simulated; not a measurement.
{"formula": "Zr3Pd4Bi4", "space_group": "I-42m", "property": "Bader charges", "method": {"name": "r²SCAN, with Bader's analysis of the density", "program": "our DFT code", "known_error": "In our tests on over 100 crystals, our DFT code's and VASP's mean charges of an element differed by 0.01 e in the median, and by about 0.3 e at most, in perchlorates, where our DFT code's match a calculation with all the electrons."}, "notes": ["Sites are numbered by element in the order of the structure's list, and are given only where an element's atoms differ by 0.05 e or more.", "A Bader charge is not an oxidation state: in a salt it's usually smaller, and in an alloy it also counts how the atoms share the space.", "Our own script averages the atoms' charges, and gives any maximum of the density on a bond between two like atoms of a non-metal or metalloid to those atoms.", "The values leave out spin–orbit coupling.", "The remaining notes are on the crystal's structure and ground state.", "Without spin–orbit coupling, the gap in r²SCAN of a compound of Pb, Bi or Po can be far wider than the real one, as it is in PbTe and Bi₂Te₃."], "structure": {"cell": {"a": 6.483, "c": 12.716}, "sites": [["Zr", "2a", 0, 0, 0], ["Zr", "4d", 0, 0.5, 0.25], ["Pd", "8i", 0.234, 0.234, 0.1298], ["Bi", "4c", 0, 0.5, 0], ["Bi", "4e", 0, 0, 0.2675]], "relaxed_in": "r²SCAN", "starting_structure": "a calculated one from the Open Quantum Materials Database"}, "values": {"mean_charges_e": {"Zr": 1.65, "Pd": -1.01, "Bi": -0.22}, "charges_of_unlike_sites_e": {"Bi1": -0.29, "Bi2": -0.16}, "mean_basin_volumes_Å3": {"Zr": 15.8, "Pd": 23.6, "Bi": 31.4}}, "ground_state": {"method": "r²SCAN", "program": "our DFT code", "energy_above_hull_meV_per_atom": 0, "magnetic_order": "none"}, "run_times": {"this_property": ["Our DFT code, r²SCAN single point with Bader charges (11 atoms, 147 k-points): 31 s on 4 vCPUs (AMD EPYC)."]}}